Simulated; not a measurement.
{"formula": "Mg2Pd2In", "space_group": "R-3m", "property": "electric field gradients and quadrupole couplings", "method": {"name": "r²SCAN", "program": "our DFT code", "known_error": "In our tests on 74 crystals, 83 quadrupole couplings of various elements lay typically 10% from the measured ones, and within 25% four times in five, though small ones can be far off."}, "notes": ["The gradients are for atoms at rest. Vzz is the tensor's principal value of largest size. A coupling is the size of eQVzz/h, for the isotope's tabulated quadrupole moment Q (Stone, IAEA, INDC(NDS)-0833, 2021).", "Spin–orbit coupling is left out, which can move the gradients at and beside In. In our tests it moved some heavy elements' by next to nothing, and Bi's in Bi₂Se₃ by over half.", "The gradient at Pd is what is left of large parts that cancel. In our repeats of gradients over 0.3 × 10²¹ V/m² that passed our other checks, our DFT code's and VASP's sizes differed by over a quarter at 3 of 36 sites of Pd and 12 of 55 of Pt."], "caution": "Some of these results are doubtful; see the notes after them.", "values": {"sites": {"Mg": {"Vzz_1e21_V_per_m2": 0.35, "asymmetry": 0.0, "isotope": "25Mg", "quadrupole_coupling_size_MHz": 1.7, "highest_NQR_line_MHz": 0.51}, "Pd": {"Vzz_1e21_V_per_m2": -4.91, "asymmetry": 0.0, "isotope": "105Pd", "quadrupole_coupling_size_MHz": 78.4, "highest_NQR_line_MHz": 23.5}, "In": {"Vzz_1e21_V_per_m2": 9.38, "asymmetry": 0.0, "Vzz_axis": "along c (towards a neighbouring Mg)", "isotope": "115In", "quadrupole_coupling_size_MHz": 175, "highest_NQR_line_MHz": 29.2}}}, "structure": {"cell": {"a": 4.529, "c": 14.614}, "sites": [["Mg", "6c", 0, 0, 0.2142], ["Pd", "6c", 0, 0, 0.4031], ["In", "3a", 0, 0, 0]], "relaxed_in": "r²SCAN", "starting_structure": "a calculated one from the Alexandria database"}, "ground_state": {"method": "r²SCAN", "program": "our DFT code", "energy_above_hull_meV_per_atom": 28, "magnetic_order": "none"}, "notes_on_the_results": {"notes": ["By Löwdin's projections, In's p orbital along the axis of Vzz holds 0.98 electrons, and the two across it 0.98 each on average. These counts move charge from anions to cations, so they compare only between sites with like neighbours, and to about 0.03 electron. In our tests an imbalance of under 0.2 electron followed the gradient poorly.", "At Mg and Pd, a coarser mesh of k-points may change the gradient by up to a quarter, or by 0.04 × 10²¹ V/m² where it is small."]}, "run_times": {"this_property": ["Our DFT code, r²SCAN single point with electric field gradients (5 atoms, 5,488 k-points): 11 s on 16 vCPUs (AMD EPYC).", "Our DFT code, r²SCAN single point with electric field gradients (5 atoms, 2,646 k-points): 16 s on 4 vCPUs (AMD EPYC).", "Our DFT code, r²SCAN single point (5 atoms, 11×11×11 k-mesh): 13 s on 4 vCPUs (AMD EPYC).", "Together these used 4.9 vCPU-minutes."]}}